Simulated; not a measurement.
{"formula": "LaAgIn6", "space_group": "Cmmm", "property": "orbital make-up of the electronic states", "method": {"name": "r²SCAN, with Löwdin's projections of the states", "program": "our DFT code", "known_error": "In our tests on 61 crystals, our DFT code and VASP agreed within 0.05 eV on a centre and 1 point on a share nine times in ten, but another choice of orbitals often changes a share by 10 to 60% of itself, and typically moves a centre by 0.1 eV, or by 0.3 for an early metal's d and 0.7 for a metal's p."}, "notes": ["Our DFT code projects the states on free atoms' orbitals, made orthogonal by Löwdin's method, and our own script averages over energy, so counts and shares are approximate.", "A shell's centre is the mean energy of the middle 80% of its filled states, over all its element's atoms, and its marks are the means around their 10% and 90% points. Its count includes its share of the bonds, so a formally empty shell has one too.", "Energies are from the Fermi level, and states are counted down to −12 eV, or −17 for La 5d, In 5s and In 5p. A shell may have gaps between its marks, so its centre is a mean and needn't be a level. Weight in a distant band can pull a mark far out, and the centre too.", "Densities of states are of both spins, and are converged to about 5%, except beside narrow peaks and in dips. Those at the Fermi level are averaged over about 0.1 eV, so beside a steep edge they take in its tail.", "The rest of the states lies in shells that aren't named, such as most elements' outer s, or in no orbital, as between the atoms. Most metals' empty p shells aren't projected on, so their neighbours' counts and shares take in part of that weight.", "The d shell of La is wide enough to take in part of the neighbours' states, so its weight in the filled states and at the Fermi level can be too high.", "The f shell of La is empty in the free atom, so its count is mixed in from other states, and its weight in the filled states and at the Fermi level depends much on the projection.", "These states are calculated without spin–orbit coupling, which would split In 5p."], "values": {"filled_shells": {"La 5d": {"electrons_per_atom": 2.5, "centre_eV": -2.22, "lower_mark_eV": -5.8, "upper_mark_eV": -0.3}, "La 4f": {"electrons_per_atom": 0.1, "centre_eV": -1.2, "lower_mark_eV": -3.7, "upper_mark_eV": -0.1}, "Ag 4d": {"electrons_per_atom": 9.8, "centre_eV": -4.94, "lower_mark_eV": -5.7, "upper_mark_eV": -4.2}, "In 5s": {"electrons_per_atom": 1.2, "centre_eV": -5.05, "lower_mark_eV": -8.0, "upper_mark_eV": -1.5}, "In 5p": {"electrons_per_atom": 1.8, "centre_eV": -2.98, "lower_mark_eV": -7.1, "upper_mark_eV": -0.5}}, "states_at_the_fermi_level_per_eV_per_atom": 0.46, "mean_states_per_eV_per_atom_in_ranges_from_the_fermi_level": {"−1.5 to 0 eV": 0.48, "−0.3 to 0 eV": 0.44, "0 to 0.3 eV": 0.46, "0 to 1.5 eV": 0.51}, "shares_at_the_fermi_level_percent": {"In 5p": 55, "La 5d": 22, "In 5s": 14, "La 4f": 3, "Ag 4d": 1, "the rest": 4}, "states_at_the_fermi_level_per_eV_per_atom_of_its_element": {"La 5d": 0.79, "La 4f": 0.13, "Ag 4d": 0.045, "In 5s": 0.087, "In 5p": 0.34}}, "structure": {"cell": {"a": 7.716, "b": 11.065, "c": 4.846}, "sites": [["La", "2a", 0, 0, 0], ["Ag", "2b", 0.5, 0, 0], ["In", "4e", 0.25, 0.25, 0], ["In", "4h", 0.3038, 0, 0.5], ["In", "4j", 0, 0.2158, 0.5]], "relaxed_in": "r²SCAN", "starting_structure": "a calculated one from the Alexandria database"}, "ground_state": {"method": "r²SCAN", "program": "our DFT code", "energy_above_hull_meV_per_atom": 85, "magnetic_order": "none"}, "notes_on_the_results": {"notes": ["Within 1.5 eV of the Fermi level the density of states, per eV and atom and averaged over about 0.1 eV, is highest (0.71) at the upper end of that range. Within 1.5 eV of the Fermi level it is lowest (0.42) at −0.25 eV."]}, "run_times": {"this_property": ["Our DFT code, r²SCAN single point with density of states (8 atoms, 288 k-points, 1,694-point k-mesh for the density of states): 38 s on 16 vCPUs (Intel Xeon)."]}}